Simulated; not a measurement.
{"material": "HfB₂ on InGaAs₂(001)", "family": "semiconductors under one contact", "design": {"semiconductor": "InGaAs2", "face": "(001)", "contact": "HfB2"}, "name": "HfB₂ on InGaAs₂(001)", "semiconductor": "InGaAs2", "semiconductor_face": "(001)", "contact": "HfB2", "contact_structure": "AlB₂ type", "contact_space_group": "P6/mmm", "spin": "none, so any magnetic order is left out", "terminating_element": null, "segregated_element": null, "method": "Periodic cells of alternating semiconductor and contact, each with two interfaces and its own orientation of the contact, which takes the strain. The learned potential PET-MAD chose each cell's endings and arrangement. Our DFT code then relaxed all but the semiconductor's middle in r²SCAN (PAW, 480 eV). A barrier joins r²SCAN's Fermi level to the bulk's HSE06 band edges through the electrostatic potential in that middle, with spin–orbit coupling in the valence edge. It and the interface energy are means of the cell's two interfaces. The interface energy is against the bulk semiconductor and the strained contact, whose strain energy is the learned potential's, at the chemical potentials given, which are in the middle of any range that is left free, and against the pure element for any added atoms. That with no reservoir has each cell at the potentials that favour it least, of those that the two crystals allow with the difference between the two mixed elements held as given. A relaxation has settled once its forces are under 0.12 eV/Å and the next step promises under 0.03 eV, or once they are under 0.35 eV/Å and two steps have gained under 0.03 eV.", "check_against_measurements": {"summary": "The calculated electron barriers were compared with 84 published values, for cleanly laid metals and a few silicides on 16 semiconductors, and their difference between two semiconductors under one contact was 0.42 eV off (root mean square), or 0.38 eV without two partly finished cases. Diamond, SiC, GaN and ZnO were then set aside, as their barriers had been 0.6 to 1.2 eV off in separate checks of changing the contact, and on the other eleven it was 0.30 eV off, against 0.58 eV for predicting none, with barriers that were 0.16 eV too low on average, and nearly 0.4 eV on ZnS, ZnTe and CdTe. The difference between two contacts on one III–V crystal was worse than predicting none, and so was that between two nitrides or other such compounds on Si or Ge. On Ge, counting a later comparison, six of the seven contacts that were calculated under 0.35 eV measure 0.49 to 0.60. The ordered alloys, InAs, GaSb, AlSb, AlP, BP, BAs, BeTe, CdSe, the polar faces of CdS, compound contacts on any of these but Si and Ge, hole barriers, interface energies and the effect of changing the face are unchecked.", "properties": {"electron barrier": {"bar": "missed, with an error in a change of 0.42 eV, against a bar of 0.40 and 1.50 for predicting no change, once two partly finished cases are counted", "least_change_taken_as_resolved": "0.45 eV"}}, "failed": {"a barrier's change between two contacts on one III–V crystal": "an error in a change of 0.22 eV, against a bar of 0.40 and 0.17 for predicting no change", "a barrier's change between two nitrides or other such compounds on Si or Ge": "an error in a change of 0.36 eV, against a bar of 0.40 and 0.26 for predicting no change"}}, "notes": ["arsenic's chemical potential is against its layers as r²SCAN relaxed them, which lie much further apart than in grey arsenic", "every interface is clean and at 0 K; the search lets the outer 3 to 4 Å of each crystal mix, which for a reactive metal can take up most or all of the contact, as that may be only 11 Å thick", "the search is short and can miss the lowest arrangement, and the barriers have no image lowering or band bending", "the k-mesh is shifted to leave out the zone's centre, so states at a band's very edge aren't sampled; a negative barrier means that the Fermi level lies in the band, and its size is rough", "VASP supplied the band edges' small steps from the k-mesh to the true extrema, and the spin–orbit shift", "the two mixed elements' chemical potentials differ as the energies of formation of InAs and GaAs do, or as nearly as the contact allows", "InGaAs₂ is an ordered crystal, which stands for the alloy with equal parts"], "caution": "Some of these results are doubtful; see the notes after them.", "electron_barrier_eV": -0.05, "hole_barrier_eV": 0.57, "hse06_band_gap_eV": 0.52, "interface_energy_J_per_m2": 2.04, "interface_energy_with_no_reservoir_J_per_m2": 3.32, "values_are": "means over the cells", "cells_without_a_result": 0, "barrier_standard_error_eV": 0.07, "barrier_standard_error_is": "from the difference between a cell's two interfaces", "chemical_potentials_against_the_elements_eV": {"In": -0.36, "Ga": -0.49, "As": -0.36, "Hf": -1.6, "B": -0.8}, "cells": [{"contact_face": "(0001)", "contact_strains_percent": [4.1, -2.8], "area_angstrom2": 103.5, "formula": "As43B96Ga20Hf62In22", "electron_barrier_eV": -0.03, "hole_barrier_eV": 0.54, "interface_energy_J_per_m2": 1.94, "depth_of_the_deepest_atom_whose_bonding_differs_from_the_bulks_angstrom": 4.7, "k_mesh": [4, 2, 1], "largest_force_eV_per_angstrom": 0.116, "relaxation_settled": true, "thickest_mixed_layer_angstrom": 1.6, "contact_atoms": 158, "contact_atoms_over_3.6_angstrom_from_the_semiconductors": 132, "structure_from_the_learned_potential": {"lattice_angstrom": [[4.154, 8.308, 0.0], [-8.308, 8.308, 0.0], [0.654, -6.872, 37.426]], "species": ["B", "B", "B", "B", "B", "B", "B", "B", "B", "B", "B", "B", "B", "B", "B", "B", "B", "B", "B", "B", "B", "B", "B", "B", "Hf", "Hf", "Hf", "Hf", "Hf", "Hf", "Hf", "Hf", "Hf", "Hf", "Hf", "Hf", "As", "As", "As", "As", "As", "As", "In", "In", "In", "Hf", "Hf", "In", "Ga", "Ga", "Ga", "Ga", "Ga", "Ga", "As", "As", "As", "As", "As", "As", "In", "In", "In", "In", "In", "In", "As", "As", "As", "As", "As", "As", "Ga", "Ga", "Ga", "Ga", "Ga", "Ga", "As", "As", "As", "As", "As", "As", "In", "In", "In", "In", "In", "In", "As", "As", "As", "As", "As", "As", "Ga", "Ga", "Ga", "Ga", "Ga", "Ga", "As", "As", "As", "As", "As", "As", "In", "In", "In", "In", "In", "In", "Ga", "Ga", "As", "As", "As", "As", "As", "As", "As", "Hf", "Hf", "Hf", "Hf", "Hf", "Hf", "Hf", "Hf", "Hf", "Hf", "Hf", "Hf", "B", "B", "B", "B", "B", "B", "B", "B", "B", "B", "B", "B", "B", "B", "B", "B", "B", "B", "B", "B", "B", "B", "B", "B", "Hf", "Hf", "Hf", "Hf", "Hf", "Hf", "Hf", "Hf", "Hf", "Hf", "Hf", "Hf", "B", "B", "B", "B", "B", "B", "B", "B", "B", "B", "B", "B", "B", "B", "B", "B", "B", "B", "B", "B", "B", "B", "B", "B", "Hf", "Hf", "Hf", "Hf", "Hf", "Hf", "Hf", "Hf", "Hf", "Hf", "Hf", "Hf", "B", "B", "B", "B", "B", "B", "B", "B", "B", "B", "B", "B", "B", "B", "B", "B", "B", "B", "B", "B", "B", "B", "B", "B", "Hf", "Hf", "Hf", "Hf", "Hf", "Hf", "Hf", "Hf", "Hf", "Hf", "Hf", "Hf"], "cartesian_positions_angstrom": [[-5.8, 7.487, -13.805], [0.441, 7.469, -13.822], [-1.553, 13.933, -13.788], [-4.767, 15.784, -13.812], [-2.598, 5.637, -13.834], [1.934, 8.389, -13.815], [-2.7, 7.486, -13.796], [-1.203, 8.404, -13.777], [-7.428, 8.414, -13.807], [-3.045, 13.011, -13.764], [0.548, 5.62, -13.795], [-4.314, 8.412, -13.754], [0.058, 13.012, -13.832], [-6.147, 13.015, -13.769], [-4.66, 13.931, -13.766], [-1.315, 10.235, -13.77], [-0.956, 4.703, -13.834], [-7.535, 10.255, -13.81], [-4.421, 10.254, -13.743], [1.816, 10.24, -13.831], [-2.937, 11.164, -13.727], [0.172, 11.156, -13.813], [-0.85, 2.854, -13.836], [-6.041, 11.179, -13.752], [-4.177, 6.505, -12.14], [-1.081, 6.549, -12.204], [-3.139, 14.912, -12.156], [2.033, 6.57, -12.068], [-1.401, 12.083, -12.085], [0.358, 9.285, -12.14], [0.603, 3.773, -12.114], [-4.562, 12.113, -11.992], [-5.948, 9.333, -12.073], [3.445, 9.338, -12.142], [-2.815, 9.306, -11.993], [-2.482, 3.796, -12.227], [-2.525, 7.121, -10.048], [-2.773, 13.477, -10.061], [-6.444, 13.099, -9.941], [-4.517, 10.308, -9.839], [-0.929, 10.119, -10.072], [-1.308, 2.84, -10.153], [-4.546, 16.022, -9.665], [-5.354, 7.682, -9.543], [0.348, 7.298, -9.64], [-2.449, 11.509, -8.528], [-7.24, 10.534, -9.371], [0.41, 12.789, -9.619], [-0.001, 13.121, -7.005], [-4.296, 7.285, -7.089], [-4.904, 12.512, -7.922], [0.043, 0.597, -7.215], [-0.118, 3.426, -7.185], [0.022, 8.012, -7.164], [-2.171, 12.43, -6.02], [-6.242, 8.318, -5.903], [1.89, 4.17, -5.965], [2.106, 8.346, -5.947], [-2.076, 4.125, -5.933], [-2.14, 8.317, -6.078], [-2.077, 10.385, -4.323], [-2.077, 14.54, -4.323], [-6.231, 10.385, -4.323], [2.077, 6.231, -4.323], [2.077, 10.385, -4.323], [-2.077, 6.231, -4.323], [0.0, 10.385, -2.726], [-4.154, 6.231, -2.726], [-4.154, 10.385, -2.726], [-4.154, 14.54, -2.726], [0.0, 2.077, -2.726], [0.0, 6.231, -2.726], [0.0, 12.462, -1.363], [-4.154, 8.308, -1.363], [-4.154, 12.462, -1.363], [0.0, 0.0, -1.363], [0.0, 4.154, -1.363], [0.0, 8.308, -1.363], [-2.077, 12.462, 0.0], [-6.231, 8.308, 0.0], [2.077, 4.154, 0.0], [2.077, 8.308, 0.0], [-2.077, 4.154, 0.0], [-2.077, 8.308, 0.0], [-2.077, 10.385, 1.597], [-2.077, 14.54, 1.597], [-6.231, 10.385, 1.597], [2.077, 6.231, 1.597], [2.077, 10.385, 1.597], [-2.077, 6.231, 1.597], [0.0, 10.385, 3.195], [-4.154, 6.231, 3.195], [-4.154, 10.385, 3.195], [-4.154, 14.54, 3.195], [0.0, 2.077, 3.195], [0.0, 6.231, 3.195], [0.0, 12.462, 4.557], [-4.154, 8.308, 4.557], [-4.154, 12.462, 4.557], [0.0, 0.0, 4.557], [0.0, 4.154, 4.557], [0.0, 8.308, 4.557], [-2.07, 12.392, 5.954], [-6.231, 8.246, 5.942], [2.05, 4.085, 5.922], [2.072, 8.333, 5.926], [-2.067, 4.072, 5.934], [-2.064, 8.314, 5.93], [-1.721, 6.184, 7.438], [-2.229, 14.456, 7.595], [2.096, 6.197, 7.455], [-2.102, 2.028, 7.723], [-6.358, 10.287, 7.601], [-2.055, 10.299, 7.716], [-4.236, 14.96, 9.308], [0.16, 6.638, 9.326], [-0.121, 1.115, 9.419], [0.046, 9.345, 9.462], [-3.967, 6.794, 9.254], [-4.205, 9.202, 9.333], [-2.178, 4.261, 9.622], [-5.758, 11.886, 9.64], [-1.962, 12.216, 9.674], [-5.62, 7.982, 11.492], [-1.088, 10.719, 11.612], [-3.937, 5.192, 11.486], [0.957, 2.469, 11.562], [-4.195, 10.778, 11.534], [2.307, 5.31, 11.522], [-2.151, 2.376, 11.484], [-2.494, 7.971, 11.471], [-2.919, 13.59, 11.609], [3.723, 7.979, 11.633], [-0.766, 5.22, 11.616], [0.608, 7.954, 11.652], [-5.732, 9.841, 13.2], [-4.012, 7.066, 13.196], [-5.505, 6.149, 13.215], [-4.115, 8.902, 13.201], [-2.624, 9.819, 13.22], [-7.225, 8.925, 13.238], [0.392, 11.67, 13.223], [0.844, 4.291, 13.244], [-2.732, 11.688, 13.254], [-5.846, 11.696, 13.24], [-0.549, 1.535, 13.251], [-0.667, 3.363, 13.226], [-4.369, 12.615, 13.244], [-1.248, 12.604, 13.246], [-2.288, 4.275, 13.235], [-2.404, 6.132, 13.202], [-7.126, 7.084, 13.266], [-1.004, 8.891, 13.248], [0.5, 9.825, 13.265], [-4.477, 14.459, 13.29], [-0.911, 7.056, 13.267], [2.116, 8.918, 13.275], [2.219, 7.061, 13.297], [0.728, 6.133, 13.288], [-4.237, 10.754, 14.962], [-2.516, 7.982, 14.957], [-0.786, 5.211, 14.975], [0.96, 2.452, 14.97], [-5.613, 7.993, 14.956], [-3.894, 5.221, 14.96], [-2.161, 2.452, 14.982], [3.731, 7.998, 14.991], [-2.849, 13.53, 14.974], [-1.123, 10.755, 14.968], [0.602, 7.987, 14.992], [2.339, 5.213, 14.994], [-2.733, 11.679, 16.701], [-1.007, 8.91, 16.704], [0.725, 6.14, 16.71], [-5.846, 11.677, 16.706], [-4.117, 8.911, 16.7], [-2.391, 6.14, 16.701], [-0.656, 3.371, 16.707], [-7.228, 8.912, 16.706], [-5.501, 6.143, 16.7], [0.379, 11.681, 16.702], [2.113, 8.912, 16.711], [-4.461, 14.451, 16.71], [-2.624, 9.832, 16.7], [-0.899, 7.061, 16.708], [0.834, 4.293, 16.709], [-5.737, 9.833, 16.701], [-4.009, 7.062, 16.7], [-2.282, 4.295, 16.706], [-0.546, 1.527, 16.708], [-7.12, 7.066, 16.704], [-1.238, 12.602, 16.701], [0.488, 9.833, 16.708], [2.221, 7.064, 16.712], [-4.352, 12.6, 16.705], [-4.233, 10.756, 18.436], [-2.506, 7.987, 18.437], [-0.779, 5.218, 18.441], [0.956, 2.449, 18.438], [-5.617, 7.987, 18.437], [-3.89, 5.218, 18.438], [-2.162, 2.45, 18.439], [3.727, 7.989, 18.437], [-2.848, 13.526, 18.436], [-1.12, 10.758, 18.438], [0.607, 7.989, 18.44], [2.341, 5.218, 18.436], [-2.727, 11.68, 20.167], [-1.003, 8.913, 20.171], [0.725, 6.141, 20.169], [-5.847, 11.678, 20.164], [-4.112, 8.909, 20.167], [-2.389, 6.14, 20.174], [-0.659, 3.37, 20.173], [-7.23, 8.91, 20.166], [-5.496, 6.14, 20.17], [0.383, 11.682, 20.175], [2.113, 8.914, 20.17], [-4.461, 14.45, 20.164], [-2.618, 9.832, 20.171], [-0.895, 7.062, 20.173], [0.834, 4.294, 20.167], [-5.738, 9.832, 20.166], [-4.005, 7.06, 20.173], [-2.28, 4.294, 20.176], [-0.55, 1.526, 20.17], [-7.122, 7.064, 20.166], [-1.234, 12.603, 20.173], [0.492, 9.836, 20.174], [2.22, 7.065, 20.166], [-4.351, 12.603, 20.164], [-4.228, 10.756, 21.886], [-2.503, 7.984, 21.91], [-0.788, 5.212, 21.912], [0.952, 2.447, 21.899], [-5.612, 7.981, 21.897], [-3.886, 5.217, 21.928], [-2.163, 2.455, 21.923], [3.728, 7.994, 21.896], [-2.838, 13.528, 21.897], [-1.11, 10.767, 21.912], [0.605, 7.996, 21.9], [2.338, 5.216, 21.884]]}, "structure_relaxed_in_r2scan": {"lattice_angstrom": [[4.154, 8.308, 0.0], [-8.308, 8.308, 0.0], [0.644, -6.88, 37.47]], "species": ["B", "B", "B", "B", "B", "B", "B", "B", "B", "B", "B", "B", "B", "B", "B", "B", "B", "B", "B", "B", "B", "B", "B", "B", "Hf", "Hf", "Hf", "Hf", "Hf", "Hf", "Hf", "Hf", "Hf", "Hf", "Hf", "Hf", "As", "As", "As", "As", "As", "As", "In", "In", "In", "Hf", "Hf", "In", "Ga", "Ga", "Ga", "Ga", "Ga", "Ga", "As", "As", "As", "As", "As", "As", "In", "In", "In", "In", "In", "In", "As", "As", "As", "As", "As", "As", "Ga", "Ga", "Ga", "Ga", "Ga", "Ga", "As", "As", "As", "As", "As", "As", "In", "In", "In", "In", "In", "In", "As", "As", "As", "As", "As", "As", "Ga", "Ga", "Ga", "Ga", "Ga", "Ga", "As", "As", "As", "As", "As", "As", "In", "In", "In", "In", "In", "In", "Ga", "Ga", "As", "As", "As", "As", "As", "As", "As", "Hf", "Hf", "Hf", "Hf", "Hf", "Hf", "Hf", "Hf", "Hf", "Hf", "Hf", "Hf", "B", "B", "B", "B", "B", "B", "B", "B", "B", "B", "B", "B", "B", "B", "B", "B", "B", "B", "B", "B", "B", "B", "B", "B", "Hf", "Hf", "Hf", "Hf", "Hf", "Hf", "Hf", "Hf", "Hf", "Hf", "Hf", "Hf", "B", "B", "B", "B", "B", "B", "B", "B", "B", "B", "B", "B", "B", "B", "B", "B", "B", "B", "B", "B", "B", "B", "B", "B", "Hf", "Hf", "Hf", "Hf", "Hf", "Hf", "Hf", "Hf", "Hf", "Hf", "Hf", "Hf", "B", "B", "B", "B", "B", "B", "B", "B", "B", "B", "B", "B", "B", "B", "B", "B", "B", "B", "B", "B", "B", "B", "B", "B", "Hf", "Hf", "Hf", "Hf", "Hf", "Hf", "Hf", "Hf", "Hf", "Hf", "Hf", "Hf"], "cartesian_positions_angstrom": [[-5.793, 7.492, -13.817], [0.458, 7.478, -13.832], [-1.546, 13.942, -13.804], [-4.753, 15.793, -13.812], [-2.586, 5.644, -13.836], [1.945, 8.401, -13.812], [-2.684, 7.491, -13.816], [-1.191, 8.414, -13.797], [-7.417, 8.421, -13.805], [-3.035, 13.019, -13.79], [0.566, 5.629, -13.816], [-4.301, 8.42, -13.773], [0.07, 13.021, -13.832], [-6.136, 13.024, -13.797], [-4.647, 13.945, -13.773], [-1.306, 10.243, -13.789], [-0.94, 4.709, -13.832], [-7.523, 10.263, -13.815], [-4.414, 10.261, -13.772], [1.825, 10.248, -13.832], [-2.928, 11.174, -13.744], [0.184, 11.171, -13.811], [-0.844, 2.871, -13.838], [-6.028, 11.186, -13.77], [-4.17, 6.528, -12.149], [-1.059, 6.564, -12.199], [-3.118, 14.912, -12.135], [2.041, 6.582, -12.083], [-1.399, 12.089, -12.092], [0.349, 9.294, -12.138], [0.618, 3.801, -12.116], [-4.553, 12.128, -12.012], [-5.92, 9.32, -12.083], [3.451, 9.354, -12.158], [-2.798, 9.308, -12.012], [-2.469, 3.81, -12.188], [-2.471, 7.027, -10.068], [-2.829, 13.462, -10.045], [-6.381, 13.136, -9.957], [-4.483, 10.304, -9.916], [-0.924, 10.113, -10.036], [-1.236, 2.853, -10.136], [-4.595, 16.087, -9.644], [-5.326, 7.678, -9.562], [0.439, 7.356, -9.638], [-2.507, 11.5, -8.517], [-7.147, 10.648, -9.363], [0.302, 12.734, -9.613], [-0.023, 13.136, -7.02], [-4.33, 7.338, -7.12], [-4.893, 12.512, -7.793], [0.046, 0.574, -7.23], [-0.17, 3.394, -7.231], [0.012, 7.987, -7.137], [-2.167, 12.418, -5.995], [-6.264, 8.303, -5.879], [1.827, 4.162, -5.926], [2.118, 8.341, -5.929], [-2.103, 4.124, -5.932], [-2.161, 8.306, -6.05], [-2.077, 10.385, -4.323], [-2.077, 14.54, -4.323], [-6.231, 10.385, -4.323], [2.077, 6.231, -4.323], [2.077, 10.385, -4.323], [-2.077, 6.231, -4.323], [0.0, 10.385, -2.726], [-4.154, 6.231, -2.726], [-4.154, 10.385, -2.726], [-4.154, 14.54, -2.726], [0.0, 2.077, -2.726], [0.0, 6.231, -2.726], [0.0, 12.462, -1.363], [-4.154, 8.308, -1.363], [-4.154, 12.462, -1.363], [0.0, 0.0, -1.363], [0.0, 4.154, -1.363], [0.0, 8.308, -1.363], [-2.077, 12.462, 0.0], [-6.231, 8.308, 0.0], [2.077, 4.154, 0.0], [2.077, 8.308, 0.0], [-2.077, 4.154, 0.0], [-2.077, 8.308, 0.0], [-2.077, 10.385, 1.597], [-2.077, 14.54, 1.597], [-6.231, 10.385, 1.597], [2.077, 6.231, 1.597], [2.077, 10.385, 1.597], [-2.077, 6.231, 1.597], [0.0, 10.385, 3.195], [-4.154, 6.231, 3.195], [-4.154, 10.385, 3.195], [-4.154, 14.54, 3.195], [0.0, 2.077, 3.195], [0.0, 6.231, 3.195], [0.0, 12.462, 4.557], [-4.154, 8.308, 4.557], [-4.154, 12.462, 4.557], [0.0, 0.0, 4.557], [0.0, 4.154, 4.557], [0.0, 8.308, 4.557], [-2.071, 12.405, 5.961], [-6.225, 8.237, 5.918], [2.046, 4.084, 5.915], [2.071, 8.348, 5.935], [-2.072, 4.074, 5.94], [-2.08, 8.307, 5.905], [-1.823, 6.204, 7.473], [-2.288, 14.49, 7.612], [2.036, 6.2, 7.472], [-2.091, 2.043, 7.765], [-6.314, 10.269, 7.586], [-2.019, 10.28, 7.681], [-4.311, 14.897, 9.294], [0.065, 6.612, 9.316], [-0.046, 1.068, 9.388], [0.056, 9.335, 9.434], [-4.102, 6.761, 9.228], [-4.13, 9.199, 9.307], [-2.156, 4.299, 9.597], [-5.73, 11.905, 9.608], [-1.98, 12.19, 9.633], [-5.607, 8.0, 11.463], [-1.084, 10.724, 11.579], [-3.894, 5.185, 11.487], [0.965, 2.491, 11.548], [-4.212, 10.781, 11.531], [2.32, 5.299, 11.531], [-2.128, 2.383, 11.479], [-2.478, 7.957, 11.435], [-2.888, 13.576, 11.578], [3.741, 7.99, 11.61], [-0.755, 5.208, 11.62], [0.611, 7.954, 11.62], [-5.728, 9.845, 13.202], [-4.001, 7.068, 13.182], [-5.496, 6.153, 13.198], [-4.105, 8.904, 13.186], [-2.613, 9.819, 13.203], [-7.221, 8.93, 13.233], [0.396, 11.666, 13.217], [0.852, 4.3, 13.242], [-2.719, 11.686, 13.238], [-5.836, 11.696, 13.233], [-0.538, 1.538, 13.242], [-0.653, 3.364, 13.232], [-4.353, 12.621, 13.233], [-1.237, 12.608, 13.228], [-2.279, 4.276, 13.23], [-2.391, 6.135, 13.203], [-7.115, 7.088, 13.237], [-0.993, 8.89, 13.233], [0.509, 9.824, 13.245], [-4.462, 14.465, 13.26], [-0.897, 7.058, 13.251], [2.126, 8.919, 13.247], [2.23, 7.067, 13.272], [0.739, 6.14, 13.274], [-4.228, 10.76, 14.956], [-2.508, 7.988, 14.954], [-0.775, 5.213, 14.975], [0.967, 2.453, 14.965], [-5.606, 7.992, 14.953], [-3.885, 5.217, 14.956], [-2.154, 2.447, 14.972], [3.738, 7.999, 14.981], [-2.842, 13.534, 14.965], [-1.114, 10.753, 14.958], [0.612, 7.988, 14.982], [2.351, 5.22, 14.983], [-2.727, 11.68, 16.703], [-1.001, 8.911, 16.704], [0.733, 6.142, 16.71], [-5.839, 11.679, 16.705], [-4.112, 8.911, 16.698], [-2.384, 6.143, 16.702], [-0.651, 3.373, 16.71], [-7.224, 8.914, 16.707], [-5.495, 6.145, 16.7], [0.384, 11.683, 16.701], [2.119, 8.914, 16.712], [-4.455, 14.452, 16.71], [-2.618, 9.834, 16.699], [-0.892, 7.065, 16.709], [0.842, 4.295, 16.712], [-5.731, 9.836, 16.702], [-4.003, 7.066, 16.701], [-2.277, 4.297, 16.709], [-0.541, 1.53, 16.708], [-7.115, 7.069, 16.704], [-1.232, 12.605, 16.703], [0.494, 9.837, 16.711], [2.228, 7.067, 16.712], [-4.345, 12.603, 16.706], [-4.229, 10.758, 18.442], [-2.502, 7.989, 18.447], [-0.774, 5.219, 18.447], [0.964, 2.45, 18.446], [-5.612, 7.989, 18.444], [-3.885, 5.22, 18.446], [-2.155, 2.45, 18.449], [3.733, 7.99, 18.446], [-2.843, 13.528, 18.444], [-1.114, 10.758, 18.445], [0.613, 7.989, 18.447], [2.347, 5.219, 18.445], [-2.726, 11.682, 20.182], [-0.998, 8.914, 20.185], [0.729, 6.142, 20.185], [-5.844, 11.682, 20.18], [-4.11, 8.912, 20.181], [-2.385, 6.142, 20.187], [-0.654, 3.373, 20.188], [-7.226, 8.912, 20.181], [-5.493, 6.142, 20.183], [0.386, 11.682, 20.187], [2.116, 8.914, 20.185], [-4.457, 14.45, 20.181], [-2.616, 9.837, 20.186], [-0.891, 7.064, 20.19], [0.838, 4.296, 20.183], [-5.734, 9.836, 20.186], [-4.001, 7.064, 20.19], [-2.277, 4.297, 20.192], [-0.545, 1.528, 20.189], [-7.117, 7.066, 20.182], [-1.231, 12.605, 20.189], [0.495, 9.838, 20.192], [2.225, 7.067, 20.182], [-4.348, 12.607, 20.182], [-4.226, 10.759, 21.917], [-2.502, 7.989, 21.927], [-0.779, 5.213, 21.934], [0.962, 2.448, 21.919], [-5.609, 7.989, 21.919], [-3.885, 5.219, 21.943], [-2.158, 2.454, 21.935], [3.733, 7.988, 21.913], [-2.841, 13.531, 21.916], [-1.109, 10.762, 21.93], [0.609, 7.993, 21.922], [2.338, 5.218, 21.91]]}}, {"contact_face": "(10-10)", "contact_strains_percent": [-0.7, -4.5], "area_angstrom2": 103.5, "formula": "As49B100Ga24Hf60In22", "electron_barrier_eV": -0.15, "hole_barrier_eV": 0.67, "interface_energy_J_per_m2": 2.14, "depth_of_the_deepest_atom_whose_bonding_differs_from_the_bulks_angstrom": 3.5, "k_mesh": [4, 2, 1], "largest_force_eV_per_angstrom": 0.075, "relaxation_settled": true, "thickest_mixed_layer_angstrom": 0.0, "contact_atoms": 160, "contact_atoms_over_3.6_angstrom_from_the_semiconductors": 119, "structure_from_the_learned_potential": {"lattice_angstrom": [[4.154, 8.308, 0.0], [-8.308, 8.308, 0.0], [1.588, 5.119, 38.632]], "species": ["Hf", "Hf", "Hf", "Hf", "Hf", "Hf", "Hf", "Hf", "Hf", "Hf", "B", "B", "B", "B", "B", "B", "B", "B", "B", "B", "B", "B", "B", "B", "B", "B", "B", "B", "B", "B", "Hf", "Hf", "Hf", "Hf", "Hf", "Hf", "Hf", "Hf", "Hf", "Hf", "As", "As", "As", "As", "As", "As", "In", "In", "In", "Ga", "Ga", "Ga", "Ga", "Ga", "Ga", "As", "As", "As", "As", "As", "As", "In", "In", "In", "In", "In", "In", "As", "As", "As", "As", "As", "As", "Ga", "Ga", "Ga", "Ga", "Ga", "Ga", "As", "As", "As", "As", "As", "As", "In", "In", "In", "In", "In", "In", "As", "As", "As", "As", "As", "As", "Ga", "Ga", "Ga", "Ga", "Ga", "Ga", "As", "As", "As", "As", "As", "As", "In", "In", "In", "In", "In", "In", "As", "As", "As", "As", "As", "As", "Ga", "Ga", "Ga", "Ga", "Ga", "In", "Ga", "As", "As", "As", "As", "As", "As", "As", "Hf", "Hf", "Hf", "Hf", "Hf", "Hf", "Hf", "Hf", "Hf", "Hf", "B", "B", "B", "B", "B", "B", "B", "B", "B", "B", "B", "B", "B", "B", "B", "B", "B", "B", "B", "B", "Hf", "Hf", "Hf", "Hf", "Hf", "Hf", "Hf", "Hf", "Hf", "Hf", "B", "B", "B", "B", "B", "B", "B", "B", "B", "B", "B", "B", "B", "B", "B", "B", "B", "B", "B", "B", "Hf", "Hf", "Hf", "Hf", "Hf", "Hf", "Hf", "Hf", "Hf", "Hf", "B", "B", "B", "B", "B", "B", "B", "B", "B", "B", "B", "B", "B", "B", "B", "B", "B", "B", "B", "B", "Hf", "Hf", "Hf", "Hf", "Hf", "Hf", "Hf", "Hf", "Hf", "Hf", "B", "B", "B", "B", "B", "B", "B", "B", "B", "B", "B", "B", "B", "B", "B", "B", "B", "B", "B", "B"], "cartesian_positions_angstrom": [[0.65, 8.378, -13.803], [-4.329, 3.397, -13.808], [-5.998, 10.033, -13.813], [1.479, 5.061, -13.802], [-0.596, 0.893, -13.801], [-3.917, 14.198, -13.799], [-5.163, 6.716, -13.788], [-3.088, 10.869, -13.814], [-2.261, 7.549, -13.776], [-1.428, 4.225, -13.787], [-2.467, 2.143, -12.9], [-1.225, 9.636, -12.892], [2.517, 7.139, -12.852], [-7.031, 7.948, -12.859], [0.445, 2.96, -12.897], [-4.132, 8.804, -12.872], [-0.384, 6.309, -12.841], [-4.96, 12.116, -12.908], [-2.04, 12.947, -12.894], [-3.297, 5.466, -12.832], [0.236, 10.041, -12.051], [-0.179, -0.766, -12.044], [-1.018, 2.546, -12.073], [-4.743, 5.032, -11.992], [-3.498, 12.522, -12.102], [1.063, 6.738, -11.995], [-5.588, 8.376, -11.98], [-2.676, 9.23, -12.01], [-6.408, 11.696, -12.022], [-1.835, 5.885, -11.965], [2.944, 5.445, -11.066], [-7.439, 9.63, -11.039], [-0.789, 8.039, -11.059], [2.092, 8.846, -11.018], [-6.597, 6.244, -10.964], [-3.762, 7.168, -11.014], [-2.885, 3.734, -10.993], [0.075, 4.556, -11.075], [-4.595, 10.492, -11.094], [-1.628, 11.305, -11.071], [-0.166, -0.748, -9.563], [-0.823, 2.61, -9.368], [-1.822, 5.94, -9.723], [-3.626, 12.473, -9.401], [-4.976, 6.284, -8.683], [-0.136, 10.618, -8.793], [-6.106, 10.3, -8.288], [0.995, 6.363, -8.909], [-2.778, 9.707, -8.825], [-0.138, 12.616, -7.327], [-4.156, 8.002, -7.185], [-4.079, 13.178, -7.048], [-0.021, -0.954, -7.059], [-0.171, 4.192, -7.491], [0.165, 8.444, -7.471], [-2.086, 12.454, -5.851], [-6.28, 8.373, -5.992], [2.027, 4.013, -6.123], [2.132, 8.336, -5.955], [-2.165, 4.206, -6.006], [-1.967, 8.275, -6.003], [-2.077, 10.385, -4.323], [-2.077, 14.54, -4.323], [-6.231, 10.385, -4.323], [2.077, 6.231, -4.323], [2.077, 10.385, -4.323], [-2.077, 6.231, -4.323], [0.0, 10.385, -2.726], [-4.154, 6.231, -2.726], [-4.154, 10.385, -2.726], [-4.154, 14.54, -2.726], [0.0, 2.077, -2.726], [0.0, 6.231, -2.726], [0.0, 12.462, -1.363], [-4.154, 8.308, -1.363], [-4.154, 12.462, -1.363], [0.0, 0.0, -1.363], [0.0, 4.154, -1.363], [0.0, 8.308, -1.363], [-2.077, 12.462, 0.0], [-6.231, 8.308, 0.0], [2.077, 4.154, 0.0], [2.077, 8.308, 0.0], [-2.077, 4.154, 0.0], [-2.077, 8.308, 0.0], [-2.077, 10.385, 1.597], [-2.077, 14.54, 1.597], [-6.231, 10.385, 1.597], [2.077, 6.231, 1.597], [2.077, 10.385, 1.597], [-2.077, 6.231, 1.597], [0.0, 10.385, 3.195], [-4.154, 6.231, 3.195], [-4.154, 10.385, 3.195], [-4.154, 14.54, 3.195], [0.0, 2.077, 3.195], [0.0, 6.231, 3.195], [0.0, 12.462, 4.557], [-4.154, 8.308, 4.557], [-4.154, 12.462, 4.557], [0.0, 0.0, 4.557], [0.0, 4.154, 4.557], [0.0, 8.308, 4.557], [-2.07, 12.465, 5.97], [-6.188, 8.38, 5.996], [2.081, 4.094, 5.902], [2.076, 8.291, 5.884], [-2.091, 4.183, 5.921], [-2.107, 8.234, 5.958], [2.094, 10.375, 7.436], [2.038, 6.187, 7.418], [-2.239, 10.33, 7.487], [-6.082, 6.271, 7.538], [-1.989, 6.181, 7.631], [-6.321, 10.458, 7.669], [-4.139, 14.827, 8.909], [-0.087, 9.997, 8.94], [0.118, 5.893, 9.176], [-0.152, 2.365, 9.223], [-4.181, 10.69, 9.265], [-4.051, 6.006, 9.342], [0.363, 12.03, 10.016], [3.862, 8.51, 10.236], [0.227, 7.99, 10.312], [-3.972, 12.932, 10.321], [-0.044, 4.165, 11.175], [-4.537, 9.542, 11.645], [-3.824, 6.558, 11.847], [2.067, 8.139, 11.994], [-2.757, 3.328, 12.135], [-5.631, 12.884, 12.131], [-7.335, 9.044, 12.265], [-1.073, 7.216, 12.289], [-2.49, 13.854, 12.238], [-1.753, 10.563, 12.53], [-4.421, 15.157, 13.801], [1.013, 6.038, 13.808], [0.223, 9.314, 13.816], [-1.099, 1.849, 13.83], [-0.631, 12.69, 13.847], [-1.893, 5.176, 13.869], [-5.654, 7.65, 13.876], [-3.63, 11.882, 13.884], [-6.506, 11.027, 13.89], [-2.785, 8.481, 13.925], [-1.712, 10.584, 14.791], [-0.044, 3.942, 14.826], [-4.638, 9.766, 14.847], [-2.539, 13.917, 14.883], [-3.776, 6.418, 14.867], [-0.871, 7.258, 14.884], [-7.529, 8.924, 14.899], [2.038, 8.087, 14.9], [-5.456, 13.102, 14.918], [-2.944, 3.091, 14.903], [-0.254, 10.992, 15.682], [-3.995, 13.512, 15.71], [-3.172, 10.177, 15.692], [3.484, 8.504, 15.705], [-5.237, 6.008, 15.709], [0.582, 7.673, 15.703], [1.397, 4.368, 15.71], [-6.074, 9.338, 15.708], [-1.49, 3.516, 15.708], [-2.327, 6.838, 15.715], [-2.124, 12.252, 16.615], [-1.29, 8.923, 16.615], [-7.109, 7.265, 16.629], [2.446, 6.44, 16.636], [-0.46, 5.603, 16.631], [0.367, 2.279, 16.634], [-3.367, 4.764, 16.631], [1.617, 9.751, 16.632], [-5.036, 11.426, 16.634], [-4.203, 8.092, 16.635], [-0.26, 10.996, 17.56], [0.574, 7.676, 17.576], [1.404, 4.357, 17.577], [-3.99, 13.497, 17.576], [-3.158, 10.172, 17.557], [-2.329, 6.845, 17.574], [-1.496, 3.523, 17.574], [3.488, 8.51, 17.58], [-6.07, 9.341, 17.574], [-5.237, 6.013, 17.573], [-1.709, 10.585, 18.455], [-0.877, 7.262, 18.462], [-0.047, 3.94, 18.469], [-5.447, 13.081, 18.462], [-4.614, 9.756, 18.458], [-3.785, 6.43, 18.463], [-2.956, 3.106, 18.455], [2.03, 8.094, 18.465], [-7.524, 8.926, 18.464], [-2.538, 13.909, 18.462], [-2.746, 8.512, 19.367], [-1.917, 5.187, 19.371], [-1.085, 1.865, 19.371], [-6.484, 11.005, 19.371], [-5.652, 7.681, 19.368], [-0.67, 12.663, 19.367], [0.159, 9.342, 19.368], [0.991, 6.019, 19.373], [-4.406, 15.158, 19.372], [-3.576, 11.835, 19.366], [-1.708, 10.586, 20.283], [-0.878, 7.264, 20.285], [-0.047, 3.94, 20.289], [-5.446, 13.078, 20.285], [-4.613, 9.757, 20.283], [-3.785, 6.431, 20.284], [-2.956, 3.108, 20.283], [2.03, 8.094, 20.285], [-7.522, 8.925, 20.284], [-2.537, 13.908, 20.284], [-3.159, 10.173, 21.181], [-2.332, 6.848, 21.18], [-1.503, 3.524, 21.183], [1.408, 4.355, 21.184], [-6.069, 9.342, 21.18], [-5.239, 6.015, 21.181], [-0.255, 11.002, 21.184], [0.576, 7.68, 21.182], [3.484, 8.51, 21.179], [-3.991, 13.493, 21.181], [-4.199, 8.097, 22.087], [-3.371, 4.771, 22.092], [1.614, 9.76, 22.093], [0.368, 2.282, 22.09], [-7.108, 7.264, 22.087], [-2.122, 12.25, 22.094], [-1.291, 8.93, 22.093], [-0.462, 5.602, 22.091], [2.447, 6.433, 22.091], [-5.029, 11.42, 22.092], [-3.158, 10.174, 23.006], [-2.332, 6.847, 22.999], [-1.502, 3.525, 23.01], [1.409, 4.354, 23.006], [-6.068, 9.342, 22.999], [-5.239, 6.014, 23.003], [-0.255, 11.004, 23.015], [0.577, 7.678, 23.002], [3.483, 8.51, 22.996], [-3.991, 13.491, 23.004], [-4.61, 9.759, 23.887], [-3.787, 6.43, 23.888], [-2.959, 3.112, 23.91], [-0.047, 3.941, 23.896], [-7.527, 8.925, 23.882], [-2.538, 13.906, 23.896], [-1.705, 10.591, 23.913], [-0.877, 7.264, 23.885], [2.03, 8.094, 23.887], [-5.443, 13.076, 23.897]]}, "structure_relaxed_in_r2scan": {"lattice_angstrom": [[4.154, 8.308, 0.0], [-8.308, 8.308, 0.0], [1.559, 5.145, 38.838]], "species": ["Hf", "Hf", "Hf", "Hf", "Hf", "Hf", "Hf", "Hf", "Hf", "Hf", "B", "B", "B", "B", "B", "B", "B", "B", "B", "B", "B", "B", "B", "B", "B", "B", "B", "B", "B", "B", "Hf", "Hf", "Hf", "Hf", "Hf", "Hf", "Hf", "Hf", "Hf", "Hf", "As", "As", "As", "As", "As", "As", "In", "In", "In", "Ga", "Ga", "Ga", "Ga", "Ga", "Ga", "As", "As", "As", "As", "As", "As", "In", "In", "In", "In", "In", "In", "As", "As", "As", "As", "As", "As", "Ga", "Ga", "Ga", "Ga", "Ga", "Ga", "As", "As", "As", "As", "As", "As", "In", "In", "In", "In", "In", "In", "As", "As", "As", "As", "As", "As", "Ga", "Ga", "Ga", "Ga", "Ga", "Ga", "As", "As", "As", "As", "As", "As", "In", "In", "In", "In", "In", "In", "As", "As", "As", "As", "As", "As", "Ga", "Ga", "Ga", "Ga", "Ga", "In", "Ga", "As", "As", "As", "As", "As", "As", "As", "Hf", "Hf", "Hf", "Hf", "Hf", "Hf", "Hf", "Hf", "Hf", "Hf", "B", "B", "B", "B", "B", "B", "B", "B", "B", "B", "B", "B", "B", "B", "B", "B", "B", "B", "B", "B", "Hf", "Hf", "Hf", "Hf", "Hf", "Hf", "Hf", "Hf", "Hf", "Hf", "B", "B", "B", "B", "B", "B", "B", "B", "B", "B", "B", "B", "B", "B", "B", "B", "B", "B", "B", "B", "Hf", "Hf", "Hf", "Hf", "Hf", "Hf", "Hf", "Hf", "Hf", "Hf", "B", "B", "B", "B", "B", "B", "B", "B", "B", "B", "B", "B", "B", "B", "B", "B", "B", "B", "B", "B", "Hf", "Hf", "Hf", "Hf", "Hf", "Hf", "Hf", "Hf", "Hf", "Hf", "B", "B", "B", "B", "B", "B", "B", "B", "B", "B", "B", "B", "B", "B", "B", "B", "B", "B", "B", "B"], "cartesian_positions_angstrom": [[0.667, 8.379, -13.901], [-4.314, 3.385, -13.876], [-5.975, 10.033, -13.889], [1.5, 5.055, -13.894], [-0.578, 0.884, -13.91], [-3.901, 14.194, -13.892], [-5.146, 6.706, -13.867], [-3.069, 10.872, -13.887], [-2.242, 7.545, -13.856], [-1.407, 4.211, -13.875], [-2.445, 2.125, -12.99], [-1.201, 9.633, -12.949], [2.535, 7.136, -12.984], [-7.015, 7.955, -12.96], [0.464, 2.954, -12.985], [-4.115, 8.803, -12.926], [-0.358, 6.301, -12.938], [-4.942, 12.124, -12.982], [-2.029, 12.952, -12.967], [-3.276, 5.451, -12.909], [0.267, 10.018, -12.106], [-0.167, -0.768, -12.176], [-0.995, 2.518, -12.164], [-4.726, 5.021, -12.046], [-3.487, 12.535, -12.168], [1.088, 6.745, -12.101], [-5.573, 8.386, -12.054], [-2.658, 9.215, -12.043], [-6.39, 11.703, -12.109], [-1.81, 5.869, -12.055], [2.963, 5.512, -11.117], [-7.463, 9.61, -11.109], [-0.742, 7.999, -11.151], [2.165, 8.79, -11.121], [-6.625, 6.267, -11.037], [-3.756, 7.121, -11.096], [-2.837, 3.678, -11.052], [0.095, 4.553, -11.141], [-4.572, 10.528, -11.144], [-1.622, 11.319, -11.14], [-0.114, -0.694, -9.495], [-0.75, 2.693, -9.308], [-1.811, 5.946, -9.823], [-3.621, 12.511, -9.43], [-4.974, 6.32, -8.689], [-0.189, 10.603, -8.779], [-6.299, 10.395, -8.309], [0.996, 6.24, -8.844], [-2.838, 9.905, -8.693], [-0.199, 12.642, -7.348], [-4.104, 8.036, -7.24], [-4.109, 13.176, -7.063], [0.003, -0.929, -7.08], [-0.232, 4.248, -7.372], [0.173, 8.368, -7.498], [-2.106, 12.463, -5.833], [-6.233, 8.377, -5.991], [2.004, 4.048, -6.052], [2.139, 8.325, -5.945], [-2.254, 4.191, -5.952], [-1.936, 8.267, -5.98], [-2.077, 10.385, -4.323], [-2.077, 14.54, -4.323], [-6.231, 10.385, -4.323], [2.077, 6.231, -4.323], [2.077, 10.385, -4.323], [-2.077, 6.231, -4.323], [0.0, 10.385, -2.726], [-4.154, 6.231, -2.726], [-4.154, 10.385, -2.726], [-4.154, 14.54, -2.726], [0.0, 2.077, -2.726], [0.0, 6.231, -2.726], [0.0, 12.462, -1.363], [-4.154, 8.308, -1.363], [-4.154, 12.462, -1.363], [0.0, 0.0, -1.363], [0.0, 4.154, -1.363], [0.0, 8.308, -1.363], [-2.077, 12.462, 0.0], [-6.231, 8.308, 0.0], [2.077, 4.154, 0.0], [2.077, 8.308, 0.0], [-2.077, 4.154, 0.0], [-2.077, 8.308, 0.0], [-2.077, 10.385, 1.597], [-2.077, 14.54, 1.597], [-6.231, 10.385, 1.597], [2.077, 6.231, 1.597], [2.077, 10.385, 1.597], [-2.077, 6.231, 1.597], [0.0, 10.385, 3.195], [-4.154, 6.231, 3.195], [-4.154, 10.385, 3.195], [-4.154, 14.54, 3.195], [0.0, 2.077, 3.195], [0.0, 6.231, 3.195], [0.0, 12.462, 4.557], [-4.154, 8.308, 4.557], [-4.154, 12.462, 4.557], [0.0, 0.0, 4.557], [0.0, 4.154, 4.557], [0.0, 8.308, 4.557], [-2.072, 12.435, 5.955], [-6.175, 8.241, 5.934], [2.098, 4.082, 5.87], [2.066, 8.299, 5.838], [-2.106, 4.193, 5.896], [-2.101, 8.283, 5.941], [1.972, 10.373, 7.382], [2.119, 6.202, 7.348], [-2.171, 10.346, 7.553], [-6.092, 6.181, 7.591], [-2.095, 6.22, 7.572], [-6.14, 10.333, 7.495], [-4.156, 14.736, 8.938], [-0.058, 10.106, 9.081], [0.105, 6.054, 8.957], [-0.04, 2.086, 8.826], [-4.174, 10.638, 9.267], [-4.057, 6.031, 9.359], [0.654, 12.097, 10.205], [3.883, 8.464, 10.254], [0.225, 8.011, 10.373], [-4.178, 12.863, 10.454], [0.21, 3.994, 10.302], [-4.567, 9.064, 11.377], [-3.803, 6.298, 11.968], [2.073, 8.156, 12.029], [-1.683, 3.57, 11.729], [-6.209, 12.639, 11.804], [-7.274, 9.052, 12.208], [-1.036, 7.187, 12.333], [-2.7, 13.821, 12.217], [-1.712, 10.601, 12.648], [-4.383, 15.234, 13.918], [1.055, 6.038, 13.855], [0.212, 9.289, 13.931], [-1.099, 1.862, 13.862], [-0.707, 12.765, 13.931], [-1.925, 5.179, 13.899], [-5.709, 7.686, 13.959], [-3.656, 11.956, 13.945], [-6.52, 11.027, 13.947], [-2.788, 8.506, 13.963], [-1.731, 10.62, 14.864], [-0.05, 3.963, 14.879], [-4.652, 9.798, 14.883], [-2.548, 13.975, 14.985], [-3.8, 6.459, 14.926], [-0.884, 7.27, 14.942], [-7.544, 8.952, 14.99], [2.036, 8.1, 14.965], [-5.451, 13.149, 14.946], [-2.972, 3.111, 14.869], [-0.265, 11.017, 15.737], [-4.005, 13.547, 15.805], [-3.19, 10.209, 15.745], [3.473, 8.532, 15.81], [-5.249, 6.05, 15.807], [0.575, 7.687, 15.779], [1.397, 4.391, 15.766], [-6.084, 9.366, 15.787], [-1.514, 3.535, 15.74], [-2.344, 6.864, 15.777], [-2.135, 12.284, 16.694], [-1.303, 8.943, 16.684], [-7.119, 7.293, 16.733], [2.437, 6.464, 16.715], [-0.473, 5.617, 16.685], [0.354, 2.306, 16.697], [-3.382, 4.784, 16.686], [1.602, 9.774, 16.695], [-5.046, 11.456, 16.706], [-4.213, 8.122, 16.703], [-0.274, 11.021, 17.622], [0.559, 7.701, 17.648], [1.394, 4.384, 17.641], [-4.001, 13.523, 17.659], [-3.169, 10.2, 17.624], [-2.343, 6.869, 17.642], [-1.514, 3.548, 17.629], [3.471, 8.541, 17.659], [-6.075, 9.376, 17.65], [-5.244, 6.044, 17.656], [-1.72, 10.61, 18.528], [-0.889, 7.282, 18.536], [-0.061, 3.963, 18.532], [-5.458, 13.105, 18.543], [-4.624, 9.785, 18.534], [-3.794, 6.454, 18.542], [-2.968, 3.129, 18.523], [2.017, 8.118, 18.544], [-7.534, 8.952, 18.546], [-2.547, 13.937, 18.549], [-2.757, 8.536, 19.452], [-1.929, 5.207, 19.45], [-1.099, 1.887, 19.456], [-6.494, 11.029, 19.459], [-5.662, 7.705, 19.462], [-0.68, 12.684, 19.453], [0.146, 9.366, 19.451], [0.979, 6.041, 19.456], [-4.419, 15.182, 19.467], [-3.586, 11.857, 19.455], [-1.719, 10.61, 20.374], [-0.89, 7.288, 20.373], [-0.06, 3.966, 20.374], [-5.456, 13.104, 20.38], [-4.623, 9.784, 20.377], [-3.795, 6.456, 20.378], [-2.969, 3.132, 20.372], [2.017, 8.12, 20.377], [-7.533, 8.951, 20.378], [-2.547, 13.932, 20.381], [-3.169, 10.195, 21.277], [-2.343, 6.87, 21.272], [-1.515, 3.546, 21.272], [1.398, 4.377, 21.273], [-6.078, 9.365, 21.275], [-5.248, 6.039, 21.279], [-0.266, 11.024, 21.275], [0.564, 7.702, 21.272], [3.473, 8.534, 21.274], [-4.0, 13.515, 21.279], [-4.21, 8.117, 22.196], [-3.385, 4.794, 22.197], [1.601, 9.782, 22.196], [0.357, 2.302, 22.19], [-7.116, 7.287, 22.199], [-2.131, 12.27, 22.206], [-1.303, 8.95, 22.2], [-0.474, 5.622, 22.187], [2.438, 6.454, 22.193], [-5.036, 11.439, 22.198], [-3.168, 10.196, 23.124], [-2.343, 6.873, 23.11], [-1.516, 3.55, 23.112], [1.399, 4.377, 23.107], [-6.078, 9.368, 23.113], [-5.25, 6.043, 23.121], [-0.267, 11.025, 23.124], [0.565, 7.7, 23.107], [3.473, 8.535, 23.106], [-3.999, 13.515, 23.12], [-4.618, 9.779, 24.007], [-3.799, 6.453, 24.014], [-2.973, 3.134, 24.02], [-0.061, 3.963, 23.994], [-7.538, 8.946, 24.0], [-2.546, 13.93, 24.023], [-1.714, 10.611, 24.032], [-0.89, 7.285, 23.995], [2.02, 8.118, 24.001], [-5.447, 13.099, 24.009]]}}, {"contact_face": "(10-11)", "contact_strains_percent": [5.2, -1.3], "area_angstrom2": 86.3, "formula": "As46B68Ga20Hf38In20", "electron_barrier_eV": -0.14, "hole_barrier_eV": 0.66, "interface_energy_J_per_m2": 2.26, "rough_electron_barriers_at_the_semiconductors_upper_and_lower_faces_from_the_field_in_its_middle_eV": [-0.07, -0.2], "k_mesh": [4, 4, 1], "largest_force_eV_per_angstrom": 0.104, "relaxation_settled": true, "thickest_mixed_layer_angstrom": 1.5, "contact_atoms": 106, "contact_atoms_over_3.6_angstrom_from_the_semiconductors": 62, "structure_from_the_learned_potential": {"lattice_angstrom": [[4.154, 8.308, 0.0], [-8.308, 4.154, 0.0], [1.726, 0.038, 38.246]], "species": ["B", "B", "B", "B", "B", "B", "Hf", "Hf", "Hf", "Hf", "Hf", "Hf", "B", "B", "B", "B", "B", "B", "B", "B", "B", "B", "B", "B", "Hf", "Hf", "Hf", "Hf", "Hf", "Hf", "B", "B", "B", "B", "As", "As", "Hf", "As", "As", "As", "Hf", "In", "In", "In", "In", "As", "As", "As", "As", "As", "In", "Ga", "Ga", "Ga", "Ga", "Ga", "As", "As", "As", "As", "As", "In", "In", "In", "In", "In", "As", "As", "As", "As", "As", "Ga", "Ga", "Ga", "Ga", "Ga", "As", "As", "As", "As", "As", "In", "In", "In", "In", "In", "As", "As", "As", "As", "As", "Ga", "Ga", "Ga", "Ga", "Ga", "As", "As", "As", "As", "As", "In", "In", "In", "In", "In", "As", "As", "As", "As", "As", "Ga", "Ga", "Ga", "Ga", "Ga", "As", "As", "As", "As", "As", "As", "B", "B", "B", "B", "Hf", "Hf", "Hf", "Hf", "Hf", "Hf", "B", "B", "B", "B", "B", "B", "B", "B", "B", "B", "B", "B", "Hf", "Hf", "Hf", "Hf", "Hf", "Hf", "B", "B", "B", "B", "B", "B", "B", "B", "B", "B", "B", "B", "Hf", "Hf", "Hf", "Hf", "Hf", "Hf", "B", "B", "B", "B", "B", "B", "B", "B", "B", "B", "B", "B", "Hf", "Hf", "Hf", "Hf", "Hf", "Hf", "B", "B", "B", "B", "B", "B"], "cartesian_positions_angstrom": [[-2.85, 5.517, -16.192], [-0.073, 4.12, -16.183], [3.386, 7.589, -16.178], [-5.606, 6.895, -16.178], [-2.15, 10.35, -16.179], [0.623, 8.966, -16.169], [-0.561, 6.619, -15.862], [-4.015, 3.18, -15.849], [2.218, 5.247, -15.829], [-6.77, 4.564, -15.83], [-3.32, 8.027, -15.822], [-1.233, 1.792, -15.792], [-1.716, 4.296, -15.497], [-1.017, 9.15, -15.478], [-4.483, 5.685, -15.476], [1.048, 2.906, -15.467], [1.748, 7.773, -15.454], [-3.798, 10.526, -15.468], [-2.309, 3.244, -14.173], [1.202, 6.707, -14.052], [-1.425, 8.107, -14.087], [0.574, 1.88, -14.061], [-4.982, 4.649, -14.015], [-4.375, 9.565, -14.045], [-0.006, 4.392, -13.729], [-1.977, 10.653, -13.725], [3.535, 7.838, -13.712], [-2.732, 5.69, -13.71], [-5.534, 7.099, -13.7], [0.734, 9.206, -13.636], [-0.394, 6.897, -13.477], [-3.878, 3.407, -13.45], [-6.632, 4.85, -13.425], [2.324, 5.557, -13.378], [-3.153, 8.229, -12.898], [-2.18, 3.636, -12.034], [0.224, 2.031, -11.693], [-6.817, 3.864, -11.557], [1.7, 4.468, -11.57], [2.232, 8.398, -11.422], [-4.321, 10.082, -11.457], [-1.106, 6.569, -11.203], [-0.978, 9.627, -11.056], [-4.86, 6.006, -11.002], [-2.021, 2.048, -9.529], [0.448, 2.165, -8.811], [-3.825, 10.306, -8.747], [-0.432, 6.239, -8.599], [-0.237, 10.438, -8.601], [-3.701, 6.228, -8.688], [1.966, 6.408, -9.356], [-4.196, 4.295, -7.291], [-4.167, 8.238, -7.339], [0.094, 0.029, -7.394], [-0.007, 4.113, -7.284], [-0.099, 8.35, -7.216], [-6.235, 4.169, -5.919], [2.081, 4.168, -5.948], [2.096, 8.309, -6.003], [-2.095, 4.122, -5.931], [-2.145, 8.313, -5.878], [-2.077, 10.385, -4.323], [-6.231, 6.231, -4.323], [2.077, 6.231, -4.323], [-2.077, 2.077, -4.323], [-2.077, 6.231, -4.323], [-4.154, 2.077, -2.726], [-4.154, 6.231, -2.726], [-4.154, 10.385, -2.726], [0.0, 2.077, -2.726], [0.0, 6.231, -2.726], [-4.154, 4.154, -1.363], [-4.154, 8.308, -1.363], [0.0, 0.0, -1.363], [0.0, 4.154, -1.363], [0.0, 8.308, -1.363], [-6.231, 4.154, 0.0], [2.077, 4.154, 0.0], [2.077, 8.308, 0.0], [-2.077, 4.154, 0.0], [-2.077, 8.308, 0.0], [-2.077, 10.385, 1.597], [-6.231, 6.231, 1.597], [2.077, 6.231, 1.597], [-2.077, 2.077, 1.597], [-2.077, 6.231, 1.597], [-4.154, 2.077, 3.195], [-4.154, 6.231, 3.195], [-4.154, 10.385, 3.195], [0.0, 2.077, 3.195], [0.0, 6.231, 3.195], [-4.154, 4.154, 4.557], [-4.154, 8.308, 4.557], [0.0, 0.0, 4.557], [0.0, 4.154, 4.557], [0.0, 8.308, 4.557], [-6.228, 4.184, 5.956], [2.083, 4.112, 5.95], [2.076, 8.254, 5.906], [-2.079, 4.175, 5.908], [-2.084, 8.322, 5.948], [-2.031, 2.056, 7.408], [2.143, 6.189, 7.527], [-2.158, 6.232, 7.526], [-2.116, 10.411, 7.536], [-6.299, 6.232, 7.618], [-0.003, 6.175, 9.044], [-4.088, 2.177, 9.029], [-0.119, 1.86, 9.159], [-4.139, 10.464, 9.224], [-4.187, 6.348, 9.262], [0.117, 8.336, 10.225], [-0.12, 4.027, 10.284], [-4.059, 4.217, 10.495], [-3.814, 8.473, 10.605], [-8.125, 4.06, 10.949], [-1.616, 8.964, 11.77], [-1.982, 4.402, 11.83], [1.822, 7.91, 11.878], [1.373, 3.056, 11.942], [-4.943, 4.773, 12.994], [-4.307, 9.593, 13.058], [0.55, 2.027, 13.559], [1.225, 6.826, 13.56], [-2.183, 3.338, 13.578], [-1.51, 8.179, 13.623], [3.618, 8.098, 13.837], [-1.936, 10.771, 13.87], [0.119, 4.564, 13.9], [0.82, 9.4, 13.912], [-2.605, 5.976, 13.93], [-5.401, 7.348, 13.983], [-1.048, 2.214, 14.199], [-0.364, 7.033, 14.202], [-3.768, 3.521, 14.234], [-6.65, 5.02, 14.24], [2.316, 5.697, 14.272], [-3.085, 8.378, 14.306], [-7.099, 3.948, 15.642], [-1.558, 1.19, 15.652], [-4.342, 2.577, 15.659], [1.889, 4.653, 15.673], [-0.863, 6.035, 15.681], [-3.65, 7.412, 15.708], [-4.124, 9.93, 16.02], [-2.04, 3.703, 16.02], [1.427, 7.181, 16.02], [0.728, 2.322, 16.029], [-1.345, 8.549, 16.027], [-4.813, 5.07, 16.033], [-1.825, 11.055, 16.359], [0.947, 9.667, 16.361], [3.717, 8.29, 16.36], [0.246, 4.818, 16.374], [-2.512, 6.203, 16.391], [-5.288, 7.598, 16.405], [-2.344, 10.019, 17.794], [-3.035, 5.167, 17.806], [3.2, 7.248, 17.793], [-5.807, 6.554, 17.809], [0.428, 8.635, 17.802], [-0.266, 3.785, 17.806], [2.028, 4.92, 18.157], [-6.974, 4.219, 18.146], [-0.739, 6.303, 18.158], [-1.433, 1.449, 18.15], [-3.509, 7.686, 18.165], [-4.204, 2.837, 18.146], [-3.982, 10.2, 18.5], [-4.677, 5.349, 18.506], [1.558, 7.431, 18.506], [0.862, 2.582, 18.515], [-1.213, 8.819, 18.508], [-1.906, 3.964, 18.511], [-4.496, 9.17, 19.931], [-5.192, 4.32, 19.929], [1.042, 6.401, 19.927], [0.351, 1.554, 19.944], [-1.726, 7.793, 19.938], [-2.419, 2.935, 19.929], [-0.122, 4.074, 20.285], [3.34, 7.533, 20.281], [-2.893, 5.463, 20.281], [0.569, 8.919, 20.282], [-5.661, 6.84, 20.29], [-2.203, 10.301, 20.284], [2.174, 5.193, 20.634], [-6.831, 4.505, 20.642], [-0.605, 6.589, 20.636], [-1.283, 1.733, 20.647], [-3.366, 7.969, 20.645], [-4.065, 3.118, 20.632]]}, "structure_relaxed_in_r2scan": {"lattice_angstrom": [[4.154, 8.308, 0.0], [-8.308, 4.154, 0.0], [1.732, 0.042, 38.263]], "species": ["B", "B", "B", "B", "B", "B", "Hf", "Hf", "Hf", "Hf", "Hf", "Hf", "B", "B", "B", "B", "B", "B", "B", "B", "B", "B", "B", "B", "Hf", "Hf", "Hf", "Hf", "Hf", "Hf", "B", "B", "B", "B", "As", "As", "Hf", "As", "As", "As", "Hf", "In", "In", "In", "In", "As", "As", "As", "As", "As", "In", "Ga", "Ga", "Ga", "Ga", "Ga", "As", "As", "As", "As", "As", "In", "In", "In", "In", "In", "As", "As", "As", "As", "As", "Ga", "Ga", "Ga", "Ga", "Ga", "As", "As", "As", "As", "As", "In", "In", "In", "In", "In", "As", "As", "As", "As", "As", "Ga", "Ga", "Ga", "Ga", "Ga", "As", "As", "As", "As", "As", "In", "In", "In", "In", "In", "As", "As", "As", "As", "As", "Ga", "Ga", "Ga", "Ga", "Ga", "As", "As", "As", "As", "As", "As", "B", "B", "B", "B", "Hf", "Hf", "Hf", "Hf", "Hf", "Hf", "B", "B", "B", "B", "B", "B", "B", "B", "B", "B", "B", "B", "Hf", "Hf", "Hf", "Hf", "Hf", "Hf", "B", "B", "B", "B", "B", "B", "B", "B", "B", "B", "B", "B", "Hf", "Hf", "Hf", "Hf", "Hf", "Hf", "B", "B", "B", "B", "B", "B", "B", "B", "B", "B", "B", "B", "Hf", "Hf", "Hf", "Hf", "Hf", "Hf", "B", "B", "B", "B", "B", "B"], "cartesian_positions_angstrom": [[-2.852, 5.518, -16.181], [-0.081, 4.115, -16.184], [3.386, 7.586, -16.188], [-5.609, 6.889, -16.176], [-2.156, 10.35, -16.187], [0.611, 8.964, -16.185], [-0.566, 6.609, -15.854], [-4.02, 3.17, -15.845], [2.205, 5.237, -15.834], [-6.774, 4.561, -15.832], [-3.332, 8.019, -15.842], [-1.245, 1.774, -15.796], [-1.724, 4.288, -15.493], [-1.025, 9.153, -15.501], [-4.487, 5.669, -15.483], [1.048, 2.902, -15.471], [1.739, 7.763, -15.468], [-3.8, 10.533, -15.49], [-2.311, 3.209, -14.172], [1.196, 6.707, -14.053], [-1.424, 8.104, -14.104], [0.558, 1.861, -14.055], [-4.992, 4.629, -14.018], [-4.382, 9.58, -14.085], [0.005, 4.358, -13.721], [-1.985, 10.632, -13.718], [3.529, 7.833, -13.705], [-2.743, 5.65, -13.689], [-5.556, 7.052, -13.692], [0.7, 9.161, -13.665], [-0.397, 6.892, -13.468], [-3.874, 3.393, -13.443], [-6.631, 4.842, -13.412], [2.332, 5.572, -13.384], [-3.189, 8.217, -12.992], [-2.106, 3.644, -12.022], [0.267, 2.029, -11.676], [-6.868, 3.821, -11.548], [1.69, 4.502, -11.564], [2.232, 8.467, -11.425], [-4.328, 10.0, -11.482], [-1.204, 6.653, -11.16], [-0.959, 9.566, -11.012], [-4.745, 5.944, -11.014], [-2.027, 2.104, -9.543], [0.457, 2.174, -8.788], [-3.808, 10.314, -8.746], [-0.394, 6.226, -8.581], [-0.231, 10.442, -8.571], [-3.679, 6.232, -8.635], [1.976, 6.494, -9.439], [-4.192, 4.289, -7.27], [-4.166, 8.262, -7.344], [0.083, 0.026, -7.416], [0.017, 4.126, -7.27], [-0.088, 8.335, -7.214], [-6.253, 4.166, -5.91], [2.092, 4.168, -5.923], [2.103, 8.308, -5.993], [-2.087, 4.126, -5.917], [-2.143, 8.319, -5.87], [-2.077, 10.385, -4.323], [-6.231, 6.231, -4.323], [2.077, 6.231, -4.323], [-2.077, 2.077, -4.323], [-2.077, 6.231, -4.323], [-4.154, 2.077, -2.726], [-4.154, 6.231, -2.726], [-4.154, 10.385, -2.726], [0.0, 2.077, -2.726], [0.0, 6.231, -2.726], [-4.154, 4.154, -1.363], [-4.154, 8.308, -1.363], [0.0, 0.0, -1.363], [0.0, 4.154, -1.363], [0.0, 8.308, -1.363], [-6.231, 4.154, 0.0], [2.077, 4.154, 0.0], [2.077, 8.308, 0.0], [-2.077, 4.154, 0.0], [-2.077, 8.308, 0.0], [-2.077, 10.385, 1.597], [-6.231, 6.231, 1.597], [2.077, 6.231, 1.597], [-2.077, 2.077, 1.597], [-2.077, 6.231, 1.597], [-4.154, 2.077, 3.195], [-4.154, 6.231, 3.195], [-4.154, 10.385, 3.195], [0.0, 2.077, 3.195], [0.0, 6.231, 3.195], [-4.154, 4.154, 4.557], [-4.154, 8.308, 4.557], [0.0, 0.0, 4.557], [0.0, 4.154, 4.557], [0.0, 8.308, 4.557], [-6.231, 4.174, 5.946], [2.08, 4.119, 5.936], [2.07, 8.248, 5.893], [-2.083, 4.192, 5.891], [-2.085, 8.317, 5.937], [-2.05, 2.068, 7.383], [2.141, 6.189, 7.543], [-2.142, 6.234, 7.545], [-2.138, 10.398, 7.549], [-6.304, 6.234, 7.616], [0.002, 6.162, 9.064], [-4.1, 2.15, 9.008], [-0.143, 1.895, 9.122], [-4.151, 10.465, 9.242], [-4.193, 6.323, 9.245], [0.13, 8.328, 10.244], [-0.147, 4.025, 10.346], [-4.086, 4.18, 10.494], [-3.805, 8.442, 10.627], [-8.046, 4.127, 10.955], [-1.589, 9.012, 11.765], [-2.028, 4.433, 11.812], [1.869, 7.874, 11.846], [1.405, 2.949, 11.872], [-4.924, 4.802, 13.024], [-4.288, 9.63, 13.081], [0.56, 2.028, 13.559], [1.236, 6.826, 13.554], [-2.186, 3.336, 13.566], [-1.519, 8.173, 13.612], [3.62, 8.123, 13.86], [-1.928, 10.779, 13.86], [0.137, 4.57, 13.873], [0.828, 9.41, 13.88], [-2.592, 5.997, 13.949], [-5.401, 7.356, 13.97], [-1.04, 2.227, 14.191], [-0.358, 7.037, 14.196], [-3.763, 3.52, 14.229], [-6.65, 5.016, 14.235], [2.313, 5.683, 14.25], [-3.092, 8.366, 14.288], [-7.093, 3.958, 15.643], [-1.556, 1.198, 15.638], [-4.342, 2.578, 15.652], [1.894, 4.65, 15.664], [-0.858, 6.035, 15.67], [-3.652, 7.414, 15.706], [-4.119, 9.934, 16.019], [-2.033, 3.714, 16.01], [1.433, 7.183, 16.005], [0.736, 2.331, 16.023], [-1.343, 8.553, 16.016], [-4.803, 5.083, 16.031], [-1.824, 11.052, 16.338], [0.948, 9.671, 16.338], [3.723, 8.294, 16.346], [0.252, 4.822, 16.355], [-2.506, 6.208, 16.381], [-5.286, 7.6, 16.392], [-2.34, 10.026, 17.788], [-3.026, 5.177, 17.808], [3.203, 7.259, 17.795], [-5.803, 6.567, 17.81], [0.436, 8.642, 17.8], [-0.259, 3.794, 17.811], [2.034, 4.928, 18.157], [-6.964, 4.231, 18.151], [-0.728, 6.313, 18.157], [-1.426, 1.467, 18.146], [-3.502, 7.701, 18.166], [-4.193, 2.85, 18.152], [-3.979, 10.206, 18.501], [-4.672, 5.357, 18.509], [1.562, 7.435, 18.503], [0.866, 2.585, 18.516], [-1.21, 8.818, 18.505], [-1.9, 3.971, 18.515], [-4.495, 9.173, 19.939], [-5.191, 4.326, 19.937], [1.043, 6.406, 19.94], [0.352, 1.557, 19.949], [-1.725, 7.794, 19.942], [-2.414, 2.942, 19.942], [-0.123, 4.066, 20.295], [3.339, 7.533, 20.286], [-2.891, 5.455, 20.289], [0.568, 8.914, 20.275], [-5.666, 6.829, 20.299], [-2.206, 10.294, 20.283], [2.169, 5.192, 20.642], [-6.831, 4.504, 20.651], [-0.603, 6.588, 20.643], [-1.287, 1.727, 20.647], [-3.364, 7.966, 20.651], [-4.063, 3.114, 20.64]]}}, {"contact_face": "(10-10)", "contact_strains_percent": [4.7, -5.6], "area_angstrom2": 86.3, "formula": "As40B80Ga18Hf48In21", "electron_barrier_eV": 0.11, "hole_barrier_eV": 0.41, "interface_energy_J_per_m2": 1.84, "rough_electron_barriers_at_the_semiconductors_upper_and_lower_faces_from_the_field_in_its_middle_eV": [0.38, -0.17], "k_mesh": [4, 4, 1], "largest_force_eV_per_angstrom": 0.082, "relaxation_settled": true, "thickest_mixed_layer_angstrom": 0.0, "contact_atoms": 128, "contact_atoms_over_3.6_angstrom_from_the_semiconductors": 88, "structure_from_the_learned_potential": {"lattice_angstrom": [[4.154, 8.308, 0.0], [-8.308, 4.154, 0.0], [3.272, 2.451, 39.091]], "species": ["Hf", "Hf", "Hf", "Hf", "Hf", "Hf", "Hf", "Hf", "B", "B", "B", "B", "B", "B", "B", "B", "B", "B", "B", "B", "B", "B", "B", "B", "Hf", "Hf", "Hf", "Hf", "Hf", "Hf", "Hf", "Hf", "As", "As", "As", "As", "As", "In", "In", "In", "In", "In", "As", "As", "As", "As", "As", "Ga", "Ga", "Ga", "Ga", "Ga", "As", "As", "As", "As", "As", "In", "In", "In", "In", "In", "As", "As", "As", "As", "As", "Ga", "Ga", "Ga", "Ga", "Ga", "As", "As", "As", "As", "As", "In", "In", "In", "In", "In", "As", "As", "As", "As", "As", "Ga", "Ga", "Ga", "Ga", "Ga", "As", "As", "As", "As", "As", "In", "In", "In", "In", "In", "In", "As", "Ga", "Ga", "Ga", "As", "As", "As", "As", "Hf", "Hf", "Hf", "Hf", "Hf", "Hf", "Hf", "Hf", "B", "B", "B", "B", "B", "B", "B", "B", "B", "B", "B", "B", "B", "B", "B", "B", "Hf", "Hf", "Hf", "Hf", "Hf", "Hf", "Hf", "Hf", "B", "B", "B", "B", "B", "B", "B", "B", "B", "B", "B", "B", "B", "B", "B", "B", "Hf", "Hf", "Hf", "Hf", "Hf", "Hf", "Hf", "Hf", "B", "B", "B", "B", "B", "B", "B", "B", "B", "B", "B", "B", "B", "B", "B", "B", "Hf", "Hf", "Hf", "Hf", "Hf", "Hf", "Hf", "Hf", "B", "B", "B", "B", "B", "B", "B", "B", "B", "B", "B", "B", "B", "B", "B", "B"], "cartesian_positions_angstrom": [[-1.659, 4.584, -16.144], [-2.708, 7.7, -16.136], [0.413, 8.744, -16.131], [-5.813, 6.66, -16.142], [-0.619, 1.466, -16.126], [1.45, 5.623, -16.132], [-4.769, 3.546, -16.123], [-3.746, 10.818, -16.112], [-2.695, 2.518, -15.238], [-1.66, 9.786, -15.23], [-0.626, 6.65, -15.234], [0.416, 3.549, -15.238], [-3.728, 5.615, -15.22], [-6.84, 4.587, -15.198], [-4.792, 8.738, -15.213], [2.485, 7.698, -15.19], [1.961, 4.063, -14.414], [-2.19, 6.145, -14.351], [-1.116, 3.033, -14.337], [-3.237, 9.255, -14.338], [-5.277, 5.104, -14.357], [0.933, 7.177, -14.34], [4.046, 8.218, -14.302], [-0.104, 10.303, -14.303], [-1.158, 8.207, -13.479], [1.945, 9.321, -13.422], [-4.293, 7.167, -13.426], [0.956, 2.012, -13.412], [-0.154, 5.084, -13.403], [-2.149, 11.322, -13.374], [-3.107, 4.063, -13.362], [2.977, 6.111, -13.34], [-3.16, 9.134, -12.092], [4.006, 8.298, -12.092], [0.795, 7.309, -12.046], [-5.181, 4.993, -12.025], [1.844, 4.052, -11.808], [-2.229, 2.298, -10.641], [-1.979, 5.591, -10.667], [-1.982, 10.897, -10.248], [2.052, 6.024, -9.921], [-6.191, 6.355, -9.83], [-0.217, 2.091, -8.741], [-3.873, 6.23, -8.715], [-0.2, 6.187, -8.664], [-4.067, 2.095, -8.695], [-4.042, 10.427, -8.624], [-4.124, 4.156, -7.294], [-4.073, 8.304, -7.283], [-0.052, 0.05, -7.278], [-0.035, 4.127, -7.278], [-0.021, 8.321, -7.326], [-6.236, 4.172, -5.956], [2.098, 4.142, -5.968], [2.042, 8.302, -5.93], [-2.081, 4.148, -5.897], [-2.043, 8.317, -5.907], [-2.077, 10.385, -4.323], [-6.231, 6.231, -4.323], [2.077, 6.231, -4.323], [-2.077, 2.077, -4.323], [-2.077, 6.231, -4.323], [-4.154, 2.077, -2.726], [-4.154, 6.231, -2.726], [-4.154, 10.385, -2.726], [0.0, 2.077, -2.726], [0.0, 6.231, -2.726], [-4.154, 4.154, -1.363], [-4.154, 8.308, -1.363], [0.0, 0.0, -1.363], [0.0, 4.154, -1.363], [0.0, 8.308, -1.363], [-6.231, 4.154, 0.0], [2.077, 4.154, 0.0], [2.077, 8.308, 0.0], [-2.077, 4.154, 0.0], [-2.077, 8.308, 0.0], [-2.077, 10.385, 1.597], [-6.231, 6.231, 1.597], [2.077, 6.231, 1.597], [-2.077, 2.077, 1.597], [-2.077, 6.231, 1.597], [-4.154, 2.077, 3.195], [-4.154, 6.231, 3.195], [-4.154, 10.385, 3.195], [0.0, 2.077, 3.195], [0.0, 6.231, 3.195], [-4.154, 4.154, 4.557], [-4.154, 8.308, 4.557], [0.0, 0.0, 4.557], [0.0, 4.154, 4.557], [0.0, 8.308, 4.557], [-6.245, 4.213, 5.887], [2.112, 4.101, 5.948], [2.116, 8.26, 5.927], [-2.094, 4.156, 5.977], [-2.104, 8.322, 5.972], [-5.868, 10.314, 7.511], [-2.93, 2.012, 7.296], [-5.746, 6.198, 7.532], [-2.844, 6.235, 7.48], [-1.649, 10.494, 7.439], [-0.235, 6.512, 8.589], [0.707, 8.8, 9.657], [-6.867, 5.766, 9.935], [-4.503, 10.429, 9.904], [-1.152, 0.634, 10.27], [-5.947, 2.783, 10.144], [0.675, 4.907, 10.666], [-3.561, 7.085, 10.645], [-2.554, 3.864, 10.665], [-3.684, 1.811, 11.959], [-4.7, 4.916, 11.956], [1.641, 7.074, 11.98], [-1.49, 6.002, 11.988], [-0.442, 2.845, 12.005], [-5.615, 8.089, 12.031], [-2.549, 9.168, 12.012], [-7.711, 3.894, 12.057], [-2.554, 3.908, 12.892], [-1.505, 0.802, 12.911], [-0.49, 8.063, 12.924], [0.579, 4.961, 12.941], [-3.576, 7.026, 12.94], [-6.685, 6.0, 12.971], [-4.611, 10.144, 12.98], [-5.67, 2.884, 13.029], [-0.984, 4.431, 13.795], [1.083, 8.591, 13.807], [-5.137, 6.503, 13.818], [-4.113, 3.397, 13.824], [2.141, 5.488, 13.823], [-2.025, 7.552, 13.821], [0.058, 1.319, 13.834], [-3.07, 10.664, 13.87], [-3.063, 5.468, 14.715], [-2.03, 2.357, 14.716], [1.097, 3.401, 14.73], [0.054, 6.516, 14.726], [-4.1, 8.587, 14.746], [3.163, 7.559, 14.744], [-0.989, 9.624, 14.753], [-6.18, 4.442, 14.759], [1.093, 8.592, 15.661], [2.128, 5.477, 15.663], [-3.067, 10.665, 15.686], [-2.026, 7.543, 15.66], [-0.987, 4.434, 15.643], [0.047, 1.325, 15.668], [-5.128, 6.512, 15.664], [-4.089, 3.4, 15.66], [-0.466, 8.068, 16.578], [0.572, 4.957, 16.571], [-4.62, 10.15, 16.586], [-3.579, 7.028, 16.578], [-2.543, 3.915, 16.571], [-1.508, 0.806, 16.579], [-6.698, 5.998, 16.582], [-5.659, 2.878, 16.586], [-1.505, 5.992, 17.477], [-0.469, 2.883, 17.478], [-5.659, 8.072, 17.481], [-4.619, 4.957, 17.481], [-3.583, 1.842, 17.48], [1.609, 7.035, 17.48], [-7.739, 3.921, 17.487], [-2.545, 9.107, 17.486], [-0.466, 8.07, 18.389], [0.572, 4.955, 18.386], [-4.622, 10.147, 18.392], [-3.579, 7.03, 18.391], [-2.541, 3.918, 18.388], [-1.506, 0.805, 18.39], [-6.696, 5.997, 18.392], [-5.656, 2.88, 18.392], [-2.024, 7.549, 19.309], [-0.986, 4.437, 19.306], [2.13, 5.474, 19.305], [-5.139, 6.514, 19.311], [-4.101, 3.401, 19.308], [1.092, 8.593, 19.306], [0.054, 1.325, 19.309], [-3.062, 10.669, 19.309], [-3.065, 5.477, 20.215], [-2.026, 2.364, 20.214], [1.091, 3.399, 20.214], [-6.179, 4.441, 20.216], [-0.986, 9.632, 20.214], [0.053, 6.514, 20.208], [3.168, 7.555, 20.209], [-4.101, 8.589, 20.215], [-2.02, 7.548, 21.121], [-0.984, 4.441, 21.117], [2.132, 5.475, 21.112], [-5.138, 6.513, 21.128], [-4.102, 3.404, 21.12], [1.093, 8.591, 21.114], [0.053, 1.324, 21.122], [-3.063, 10.67, 21.116], [-3.58, 7.027, 22.048], [-2.55, 3.925, 22.038], [0.575, 4.959, 22.028], [-6.697, 5.996, 22.05], [-5.654, 2.889, 22.033], [-0.464, 8.066, 22.029], [-1.502, 0.804, 22.028], [-4.624, 10.148, 22.022]]}, "structure_relaxed_in_r2scan": {"lattice_angstrom": [[4.154, 8.308, 0.0], [-8.308, 4.154, 0.0], [3.244, 2.452, 39.156]], "species": ["Hf", "Hf", "Hf", "Hf", "Hf", "Hf", "Hf", "Hf", "B", "B", "B", "B", "B", "B", "B", "B", "B", "B", "B", "B", "B", "B", "B", "B", "Hf", "Hf", "Hf", "Hf", "Hf", "Hf", "Hf", "Hf", "As", "As", "As", "As", "As", "In", "In", "In", "In", "In", "As", "As", "As", "As", "As", "Ga", "Ga", "Ga", "Ga", "Ga", "As", "As", "As", "As", "As", "In", "In", "In", "In", "In", "As", "As", "As", "As", "As", "Ga", "Ga", "Ga", "Ga", "Ga", "As", "As", "As", "As", "As", "In", "In", "In", "In", "In", "As", "As", "As", "As", "As", "Ga", "Ga", "Ga", "Ga", "Ga", "As", "As", "As", "As", "As", "In", "In", "In", "In", "In", "In", "As", "Ga", "Ga", "Ga", "As", "As", "As", "As", "Hf", "Hf", "Hf", "Hf", "Hf", "Hf", "Hf", "Hf", "B", "B", "B", "B", "B", "B", "B", "B", "B", "B", "B", "B", "B", "B", "B", "B", "Hf", "Hf", "Hf", "Hf", "Hf", "Hf", "Hf", "Hf", "B", "B", "B", "B", "B", "B", "B", "B", "B", "B", "B", "B", "B", "B", "B", "B", "Hf", "Hf", "Hf", "Hf", "Hf", "Hf", "Hf", "Hf", "B", "B", "B", "B", "B", "B", "B", "B", "B", "B", "B", "B", "B", "B", "B", "B", "Hf", "Hf", "Hf", "Hf", "Hf", "Hf", "Hf", "Hf", "B", "B", "B", "B", "B", "B", "B", "B", "B", "B", "B", "B", "B", "B", "B", "B"], "cartesian_positions_angstrom": [[-1.631, 4.583, -16.168], [-2.678, 7.7, -16.167], [0.439, 8.746, -16.163], [-5.786, 6.664, -16.18], [-0.592, 1.476, -16.155], [1.477, 5.627, -16.172], [-4.74, 3.55, -16.157], [-3.722, 10.82, -16.134], [-2.664, 2.522, -15.264], [-1.641, 9.791, -15.254], [-0.6, 6.648, -15.264], [0.453, 3.55, -15.28], [-3.704, 5.624, -15.258], [-6.809, 4.59, -15.226], [-4.774, 8.741, -15.252], [2.509, 7.698, -15.213], [1.99, 4.068, -14.465], [-2.165, 6.141, -14.359], [-1.092, 3.036, -14.365], [-3.214, 9.259, -14.365], [-5.244, 5.12, -14.39], [0.951, 7.173, -14.37], [4.073, 8.224, -14.33], [-0.085, 10.299, -14.346], [-1.142, 8.194, -13.503], [1.966, 9.321, -13.436], [-4.275, 7.18, -13.45], [0.992, 2.034, -13.436], [-0.094, 5.071, -13.429], [-2.121, 11.326, -13.391], [-3.096, 4.078, -13.393], [2.989, 6.104, -13.35], [-3.116, 9.157, -12.087], [4.05, 8.3, -12.116], [0.811, 7.308, -12.069], [-5.141, 4.985, -12.034], [1.856, 4.015, -11.737], [-2.264, 2.325, -10.657], [-2.004, 5.54, -10.631], [-2.048, 11.084, -10.166], [2.042, 5.957, -9.875], [-6.232, 6.235, -9.791], [-0.274, 2.063, -8.714], [-3.892, 6.23, -8.686], [-0.222, 6.2, -8.65], [-4.101, 2.096, -8.693], [-4.064, 10.404, -8.568], [-4.131, 4.154, -7.294], [-4.092, 8.276, -7.263], [-0.085, 0.038, -7.25], [-0.05, 4.118, -7.282], [-0.042, 8.328, -7.329], [-6.248, 4.172, -5.953], [2.077, 4.139, -5.963], [2.009, 8.301, -5.917], [-2.091, 4.147, -5.891], [-2.054, 8.318, -5.899], [-2.077, 10.385, -4.323], [-6.231, 6.231, -4.323], [2.077, 6.231, -4.323], [-2.077, 2.077, -4.323], [-2.077, 6.231, -4.323], [-4.154, 2.077, -2.726], [-4.154, 6.231, -2.726], [-4.154, 10.385, -2.726], [0.0, 2.077, -2.726], [0.0, 6.231, -2.726], [-4.154, 4.154, -1.363], [-4.154, 8.308, -1.363], [0.0, 0.0, -1.363], [0.0, 4.154, -1.363], [0.0, 8.308, -1.363], [-6.231, 4.154, 0.0], [2.077, 4.154, 0.0], [2.077, 8.308, 0.0], [-2.077, 4.154, 0.0], [-2.077, 8.308, 0.0], [-2.077, 10.385, 1.597], [-6.231, 6.231, 1.597], [2.077, 6.231, 1.597], [-2.077, 2.077, 1.597], [-2.077, 6.231, 1.597], [-4.154, 2.077, 3.195], [-4.154, 6.231, 3.195], [-4.154, 10.385, 3.195], [0.0, 2.077, 3.195], [0.0, 6.231, 3.195], [-4.154, 4.154, 4.557], [-4.154, 8.308, 4.557], [0.0, 0.0, 4.557], [0.0, 4.154, 4.557], [0.0, 8.308, 4.557], [-6.251, 4.234, 5.878], [2.11, 4.078, 5.922], [2.107, 8.24, 5.903], [-2.078, 4.156, 5.969], [-2.107, 8.284, 5.948], [-6.016, 10.284, 7.512], [-2.962, 1.995, 7.257], [-5.704, 6.203, 7.554], [-2.836, 6.21, 7.518], [-1.656, 10.47, 7.378], [-0.289, 6.488, 8.655], [0.729, 8.781, 9.69], [-6.88, 5.711, 9.907], [-4.424, 10.634, 9.679], [-1.11, 0.653, 10.154], [-6.053, 2.721, 10.064], [0.71, 4.927, 10.651], [-3.589, 7.127, 10.7], [-2.564, 3.853, 10.704], [-3.675, 1.816, 11.983], [-4.69, 4.927, 11.977], [1.645, 7.099, 11.967], [-1.497, 6.014, 11.981], [-0.442, 2.872, 12.021], [-5.625, 8.106, 12.052], [-2.539, 9.18, 12.032], [-7.719, 3.893, 12.056], [-2.552, 3.921, 12.918], [-1.496, 0.821, 12.926], [-0.496, 8.078, 12.93], [0.573, 4.977, 12.947], [-3.585, 7.035, 12.939], [-6.695, 6.009, 12.963], [-4.614, 10.158, 12.948], [-5.661, 2.898, 13.03], [-0.986, 4.449, 13.808], [1.088, 8.604, 13.816], [-5.144, 6.514, 13.827], [-4.12, 3.41, 13.846], [2.134, 5.503, 13.828], [-2.023, 7.557, 13.829], [0.058, 1.332, 13.834], [-3.053, 10.684, 13.876], [-3.07, 5.481, 14.728], [-2.026, 2.364, 14.729], [1.095, 3.413, 14.739], [0.056, 6.533, 14.732], [-4.099, 8.605, 14.745], [3.169, 7.572, 14.743], [-0.987, 9.632, 14.759], [-6.182, 4.449, 14.765], [1.093, 8.6, 15.671], [2.126, 5.486, 15.674], [-3.069, 10.678, 15.696], [-2.032, 7.551, 15.668], [-0.994, 4.449, 15.657], [0.046, 1.335, 15.68], [-5.134, 6.52, 15.677], [-4.094, 3.415, 15.676], [-0.466, 8.077, 16.589], [0.572, 4.967, 16.584], [-4.622, 10.161, 16.596], [-3.582, 7.038, 16.589], [-2.545, 3.924, 16.584], [-1.507, 0.815, 16.592], [-6.7, 6.008, 16.594], [-5.659, 2.888, 16.598], [-1.508, 6.003, 17.491], [-0.467, 2.89, 17.49], [-5.66, 8.082, 17.493], [-4.623, 4.966, 17.498], [-3.581, 1.849, 17.492], [1.61, 7.043, 17.489], [-7.74, 3.931, 17.498], [-2.546, 9.115, 17.497], [-0.467, 8.077, 18.405], [0.57, 4.963, 18.405], [-4.622, 10.155, 18.408], [-3.582, 7.04, 18.411], [-2.545, 3.926, 18.407], [-1.508, 0.811, 18.408], [-6.698, 6.006, 18.412], [-5.657, 2.888, 18.412], [-2.028, 7.556, 19.33], [-0.988, 4.446, 19.327], [2.128, 5.482, 19.324], [-5.142, 6.522, 19.329], [-4.103, 3.408, 19.329], [1.091, 8.601, 19.326], [0.052, 1.334, 19.329], [-3.063, 10.676, 19.325], [-3.068, 5.482, 20.246], [-2.025, 2.37, 20.244], [1.09, 3.404, 20.246], [-6.18, 4.45, 20.244], [-0.984, 9.635, 20.237], [0.052, 6.52, 20.242], [3.166, 7.562, 20.24], [-4.102, 8.593, 20.241], [-2.025, 7.556, 21.146], [-0.989, 4.449, 21.144], [2.131, 5.485, 21.139], [-5.142, 6.518, 21.159], [-4.108, 3.408, 21.147], [1.09, 8.598, 21.14], [0.051, 1.328, 21.148], [-3.064, 10.676, 21.138], [-3.583, 7.036, 22.074], [-2.557, 3.93, 22.068], [0.574, 4.965, 22.061], [-6.697, 6.0, 22.078], [-5.658, 2.895, 22.055], [-0.465, 8.078, 22.056], [-1.508, 0.806, 22.056], [-4.628, 10.154, 22.046]]}}], "notes_on_the_results": {"notes": ["in cell 3 the two interfaces together are rich in the semiconductor's anions, as the search could choose among a face's endings and add atoms; a real contact with fewer to draw on could have another barrier", "at electron barriers under 0.17 eV the Fermi level is inside r²SCAN's own conduction band, whose electrons may hold the barrier up", "in 2 of its 4 cells the two crystals have mixed, so the interface isn't abrupt: the barrier there is that of the mixed layer found, and not of the contact's own crystal and face, and the interface energy includes the heat of that reaction, as far as this thin cell and short search let it go", "the search could add or remove atoms at the chemical potentials given, as if from a reservoir, and the interface energy includes what that gained; had the two crystals been their only source, with pure elements left over or the alloy's proportions shifted, the same cells would give 3.32 J/m², or less if those elements reacted in turn", "along (001) this ordered alloy is a stack of pure planes, and the search tried only three of each face's four endings, so which parent compound's layer meets the contact, and a surplus of up to a plane, may come from that limit or from only a slight preference", "the calculated gap is 0.2 to 0.4 eV narrower than the measured one"]}, "run_times": ["structure search with the learned potential PET-MAD, 7 runs (123 to 255 atoms): 602 to 1,064 s each on 16 vCPUs (AMD EPYC, Intel Xeon).", "r²SCAN relaxation in our DFT code, 2 runs (243 to 255 atoms): 228 to 704 s each on 60 vCPUs (AMD EPYC, Intel Xeon).", "r²SCAN single point in our DFT code (243 atoms): 2,499 s on 60 vCPUs (Intel Xeon).", "r²SCAN single point in our DFT code, 3 runs (192 to 255 atoms): 223 to 300 s each on 60 vCPUs (AMD EPYC).", "r²SCAN relaxation in our DFT code, 2 runs (192 to 207 atoms): 269 to 636 s each on 16 vCPUs (AMD EPYC)."]}